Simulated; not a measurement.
{"formula": "NiPt3Zn2", "space_group": "P4/mmm", "property": "relaxed structure and formation energy", "method": {"name": "r²SCAN", "program": "our DFT code", "known_error": "On magnetic metals in our tests, it missed measured formation enthalpies by 0.08 eV per atom and volumes by 2% on average. Its competing phases and elements may have used any of our builds. Put on one zero, their energies agreed within 0.13 meV per atom in nine of ten, but about one magnetic run in fifty ended in another state."}, "notes": ["A learned potential took the relaxation's first steps, and DFT finished it. No distortion of lower symmetry was looked for, except any that an order of spins or orbitals brings, so the crystal may be unstable against one.", "The values with spin–orbit coupling rest on a further run, with no atom moved and the spins started along c. All the others leave it out. In our tests on six compounds, our DFT code and VASP differed by 0.01 eV per atom on average in the coupling's effect on the formation energy.", "The hull is built from a list of measured and predicted phases of these elements, in the same method. Most of those were relaxed by a learned potential and then loosely by DFT, which in a few left the potential's cell as it was.", "In our tests the cohesive energies of 22 transition metals missed by 0.4 eV per atom on average, and a compound carries its elements' errors in proportion.", "The states at the Fermi level are averaged over about 0.1 eV.", "A label such as Pt1 counts that element's sites, in the structure's order.", "The formation energy is relative to ferromagnetic fcc Ni, fcc Pt and hcp Zn.", "Our list of phases has no other structure of this formula, so none was compared.", "r²SCAN can give a metal moments that are too large, or that the real one lacks, and can choose the wrong order."], "caution": "Some of these results are doubtful; see the notes after them.", "structure": {"cell": {"a": 3.093, "c": 8.658}, "sites": [["Ni", "1a", 0, 0, 0], ["Pt", "1d", 0.5, 0.5, 0.5], ["Pt", "2h", 0.5, 0.5, 0.1605], ["Zn", "2g", 0, 0, 0.3272]], "relaxed_in": "r²SCAN", "before_relaxation": {"source": "a calculated one from the Alexandria database", "space_group": "P4/mmm", "cell": {"a": 3.126, "c": 8.759}, "sites": [["Ni", "1a", 0, 0, 0], ["Pt", "1d", 0.5, 0.5, 0.5], ["Pt", "2h", 0.5, 0.5, 0.16], ["Zn", "2g", 0, 0, 0.3268]]}}, "values": {"formation_energy_eV_per_atom": -0.417, "energy_above_hull_meV_per_atom": 49, "cohesive_energy_eV_per_atom": 4.52, "band_gap_eV": 0.0, "states_at_fermi_level_per_eV_per_atom": 0.42, "unenhanced_sommerfeld_coefficient_mJ_per_K2_per_mol_of_atoms": 0.98, "density_g_per_cm3": 15.53, "volume_Å3_per_atom": 13.81, "magnetic_order": "antiferromagnetic", "kind_of_order_is_decided_in_this_method": false, "net_moment_μB_per_formula_unit": 0.0, "formation_energy_with_spin_orbit_eV_per_atom": -0.39, "band_gap_with_spin_orbit_eV": 0.0, "states_at_fermi_level_with_spin_orbit_per_eV_per_atom": 0.45, "dimensions_of_bonding": 3, "is_polar": false, "nearest_neighbours_Å": {"Ni–Pt": 2.59, "Pt–Zn": 2.62}, "neighbours": {"Ni": "8 Pt at 2.59 Å and 2 Zn at 2.83 Å", "Pt1": "8 Zn at 2.65 Å and 6 Pt (2 at 2.94 and 4 at 3.09 Å)", "Pt2": "4 Ni at 2.59 Å, 4 Zn at 2.62 Å and 2 Pt at 2.78 and 2.94 Å", "Zn": "8 Pt (4 at 2.62 and 4 at 2.65 Å), 1 Ni at 2.83 Å and 5 Zn (1 at 2.99 and 4 at 3.09 Å)"}, "shortest_distances_of_other_pairs_Å": {"Ni–Ni": 3.09}, "lowest_mixture_of_other_formulas": [{"formula": "PtZn", "space_group": "P4/mmm", "share_of_atoms": 0.667, "formation_energy_eV_per_atom": -0.632, "structure_is_from": "the Materials Project"}, {"formula": "NiPt", "space_group": "P4/mmm", "share_of_atoms": 0.333, "formation_energy_eV_per_atom": -0.132, "structure_is_from": "the Materials Project"}], "energy_above_that_mixture_meV_per_atom": 49}, "notes_on_the_results": {"notes": ["In a separate calculation of its elastic constants at 0 K, a strain lowered the structure's energy, so it came out mechanically unstable. These values are for it undistorted.", "The magnetic order is undecided, since the lowest states are too close to rank with confidence."]}, "run_times": {"relaxation_and_ground_state": ["The learned potential PET-OMat, first guess at the structure, which DFT may not use (6 atoms): 9 s on 4 vCPUs (Intel Xeon).", "Our DFT code, r²SCAN single point, 11 runs: from 7 s (6 atoms, 384 k-points, light settings) to 24 s (12 atoms, 192 k-points, spin-polarised, light settings) on 4 vCPUs (AMD EPYC), summing to 2.8 min.", "Our DFT code, r²SCAN single point, 3 runs (spin-polarised): from 15 s (12 atoms, 484 k-points) to 74 s (24 atoms, 96 k-points, light settings) on 16 vCPUs (AMD EPYC), summing to 1.8 min.", "Our DFT code, r²SCAN relaxation, 2 runs (spin-polarised, 5 steps): 10 s (6 atoms, 432 k-points) and 17 s (12 atoms, 288 k-points) on 16 vCPUs (AMD EPYC).", "Our DFT code, r²SCAN single point with band energies (12 atoms, 484 k-points, bands at 162 k-points, spin-polarised): 40 s on 16 vCPUs (AMD EPYC).", "Our DFT code, r²SCAN single point with density of states (12 atoms, 162 k-points, 1,296-point k-mesh for the density of states, spin-polarised): 19 s on 16 vCPUs (AMD EPYC).", "Our DFT code, r²SCAN+SOC single point with density of states (12 atoms, 162 k-points, 1,296-point k-mesh for the density of states): 52 s on 16 vCPUs (AMD EPYC).", "Together these used 77 vCPU-minutes."]}}